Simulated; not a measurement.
{"formula": "Cu4O3", "space_group": "I4_1/amd", "property": "relaxed structure and ground state", "method": {"name": "PBE", "program": "dft", "in_general": "The crystal is relaxed with density functional theory in a plane-wave PAW code, using PBE, a GGA functional, with spin. DFT starts from a learned potential's guess (PET-MAD or PET-OMat) where that lies near the starting structure, and from the starting structure too where the guess goes far. A few collinear magnetic orders are tried wherever a moment survives, and the relaxation keeps the starting symmetry unless such an order lowers it. All this is at 0 K, for perfectly ordered crystals, without zero-point energy, spin–orbit coupling, a Hubbard U or long-range dispersion forces.", "caveats": ["The ground state's runs didn't search the filling of the open d or f shell, so a state of lower energy, perhaps with a gap, may have been missed."]}, "values": {"volume_Å3_per_atom": 12.35, "density_g_per_cm3": 5.8, "formation_energy_eV_per_atom": -0.49, "band_gap_eV": 0.0, "magnetic_order": "antiferromagnetic", "net_spin_moment_μB_per_formula_unit": 0.0, "largest_atomic_spin_moment_μB": 0.42}, "structure": {"origin_choice": 2, "cell": {"a": 5.923, "c": 9.856}, "sites": [["Cu", "8c", 0, 0, 0], ["Cu", "8d", 0, 0, 0.5], ["O", "4a", 0, 0.75, 0.125], ["O", "8e", 0, 0.25, 0.1382]], "relaxed_in": "PBE", "starting_structure": "a measured one from the Crystallography Open Database", "before_relaxation": {"space_group": "I4_1/amd", "origin_choice": 2, "cell": {"a": 5.837, "c": 9.932}, "sites": [["Cu", "8c", 0, 0, 0], ["Cu", "8d", 0, 0, 0.5], ["O", "4a", 0, 0.75, 0.125], ["O", "8e", 0, 0.25, 0.1327]]}}, "measured": ["Measured at an unlisted temperature: a = 5.837 Å and c = 9.932 Å (O’Keeffe and Bovin, American Mineralogist 63, 180, 1978; COD 9000603). The relaxed volume is 2.2% larger. In the measured cell, the relaxed fractional coordinates put every atom within 0.06 Å of its measured place."], "notes_on_the_results": {"notes": ["Relaxed Cu₄O₃: space group I4_1/amd, 14 atoms in the primitive cell, 12.35 Å³ per atom, 5.80 g/cm³", "Neighbours: Cu1 has 4 O (2 at 1.93 and 2 at 2.01 Å) [CuO₄ square, angles 82 to 98°]. Cu2 has 2 O at 1.85 Å (180° apart). O1 has 4 Cu at 1.93 Å. O2 has 4 Cu (2 at 1.85 and 2 at 2.01 Å). The shortest Cu–Cu distance is 2.96 Å.", "Formation energy: −0.490 eV per atom, from fcc Cu (space group Fm-3m) and O₂ molecules.", "Magnetism: antiferromagnetic, with no net moment. Spins are opposed in half of the Cu1–Cu1 pairs at 2.96 Å and in 3/4 at 3.23 Å. The moments within atomic spheres, whose radii are about 0.4 of each atom's shortest bond and so grow with it, are Cu1 ±0.42; O2 ±0.12 and 0.00 μB.", "This is the lowest state found from nine collinear starts. On the structure relaxed from parallel spins, rougher runs with fewer k-points give the states these energies in meV per magnetic atom, by the share of Cu1–Cu1 pairs that are opposed: this order (half at 2.97 Å, 3/4 at 3.23 Å and half at 5.74 Å), −10.6; all at 2.97 Å, half at 3.23 Å and all at 5.74 Å, −6.7; all at 2.97 Å, half at 3.23 Å and none at 5.74 Å, −4.9; half at 2.97 Å, 1/4 at 3.23 Å and half at 5.74 Å, −4.7; parallel (0.3 μB on Cu), 0. With each relaxed and with the full k-points, this state lies 14.2 meV per magnetic atom below parallel spins. The list leaves out further states, from −0.1 up. The atoms that count as magnetic here are half of the Cu.", "This order strains the crystal by up to 0.3% and shifts atoms by up to 0.03 Å, which is averaged out in the structure above.", "Band gap (PBE): none, or under 0.05 eV, as the valence and conduction bands touch or nearly do. They are at most 0.04 eV apart, and the search goes no further. The density of states at the Fermi level, averaged over about 0.1 eV, is 0.09 per eV per atom."]}, "run_times": {"this_calculation": ["PBE single point, 10 runs: from 6 s (14 atoms, 200 k-points, light settings) to 46 s (28 atoms, 100 k-points, spin-polarised, light settings) on 4 vCPUs (AMD EPYC), summing to 3.3 min.", "PBE single point, 6 runs (spin-polarised): from 21 s (28 atoms, 108 k-points, light settings) to 64 s (28 atoms, 300 k-points) on 16 vCPUs, summing to 3.8 min.", "PBE relaxation, 4 runs (spin-polarised): from 12 s (14 atoms, 245 k-points, 6 steps) to 49 s (14 atoms, 600 k-points, 5 steps) on 16 vCPUs, summing to 2.5 min.", "PBE single point with band energies, 3 runs (28 atoms, 300 k-points, spin-polarised): from 57 s (bands at 7 k-points) to 86 s (bands at 124 k-points) on 16 vCPUs, summing to 3.5 min.", "Together these used 2.8 vCPU-hours."]}}